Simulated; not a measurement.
{"formula": "BaSeO3", "space_group": "P2_1/c", "property": "spin–orbit splittings at the band edges", "method": {"name": "r²SCAN with spin–orbit coupling", "program": "dft", "known_error": "In our tests on 11 semiconductors with no atom heavier than tellurium, r²SCAN's split-off energies were typically 5% under the measured ones (in Carrier and Wei, arXiv:cond-mat/0403409), while its gaps are usually too narrow, and its spin splittings have had only one test against measurement (Sakano et al., arXiv:1205.3005)."}, "notes": ["The bands, and so the gap, were made self-consistent with spin–orbit coupling, with no atom moved.", "The crystal has an inversion, which with time reversal keeps every level twofold, so no band's spins are split.", "Coordinates of k are in the reciprocal axes of the conventional cell.", "The remaining notes are on the crystal's structure and ground state.", "The gap in r²SCAN is typically 20 to 30% too narrow, by our tests."], "caution": "The crystal's structure or ground state is in some doubt; see the notes after the results.", "values": {"r²SCAN_gap_without_the_coupling_eV": 4.63, "r²SCAN_gap_with_the_coupling_eV": 4.63, "valence_top_at": "near k = (0.5, 0, −0.33)", "conduction_bottom_at": "zone-boundary point k = (0.5, 0, 0)", "valence_spin_splitting_meV": 0, "valence_spin_splitting_coefficient_α_eV_Å": 0, "conduction_spin_splitting_meV": 0, "conduction_spin_splitting_coefficient_α_eV_Å": 0}, "structure": {"cell": {"a": 6.989, "b": 7.444, "c": 8.956, "beta": 128.08}, "sites": [["Ba", "4e", 0.1488, 0.146, 0.3723], ["Se", "4e", 0.3501, 0.6696, 0.6099], ["O", "4e", 0.1092, 0.6834, 0.9907], ["O", "4e", 0.2275, 0.0093, 0.9633], ["O", "4e", 0.3667, 0.6092, 0.8002]], "relaxed_in": "r²SCAN", "starting_structure": "a calculated one from the Alexandria database"}, "ground_state": {"method": "r²SCAN", "program": "dft", "energy_above_hull_meV_per_atom": 40, "magnetic_order": "none"}, "notes_on_the_results": {"notes": ["Without the coupling, neither edge is a threefold level that lies clear of the other bands, so no split-off energy is given.", "The remaining notes are on the crystal's structure and ground state.", "The crystal lies 40 meV per atom above another structure of this formula, one from the Materials Project in space group P2_1/m."]}, "run_times": {"this_property": ["r²SCAN+SOC single point with band energies (20 atoms, 30 k-points, with a search for the band edges over many further k-points): 28 s on 16 vCPUs (AMD EPYC)."]}}